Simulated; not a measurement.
{"material": "amorphous Zr₀.₉Nb₀.₁O₁.₄₉N₀.₃₇ on SiGe", "family": "amorphous insulators on silicon, germanium and other cubic channels", "design": {"channel": "SiGe", "host": "Zr", "guest": "Nb", "share": 0.1, "nitrogen": 0.2}, "what": "one periodic stack of amorphous Zr₀.₉Nb₀.₁O₁.₄₉N₀.₃₇ and SiGe(001), with two interfaces", "formula": "Nb4Zr37Ge44N18O73Si44", "method": "A stack is periodic, with two abrupt interfaces on SiGe(001), and has no native oxide, interlayer, hydrogen or fixed charge. The insulator has just enough extra anions to take the electrons of the faces' cut bonds. The channel is an unstrained, ordered cell of eight atoms, and not a random alloy. The insulator was melted and quenched between the faces by the learned potential PET-MAD, with every mass set to 25 u, under restraints that keep the channel whole, its back bonds free of anions, the anions apart and the film unpolarised. Then r²SCAN relaxed it for up to about eight steps at one k-point, with the channel's inner planes held, and lined up the two sides by the potentials at their atoms. The insulator's edges are medians over 6 cells of the glass alone, which PET-MAD quenched and r²SCAN relaxed. They are from PBE0 with 1/ε∞ of exact exchange, in one snapshot of PET-MAD's zero-point and 300 K vibrations. The channel's edges are HSE06's at r²SCAN's lattice, with the valence edge raised as spin–orbit coupling raises r²SCAN's. The code is our DFT code, but for the channel's lattice and spin–orbit shift and the glass's ε∞, which are VASP's.", "check_against_measurements": {"summary": "This method failed its check, against internal photoemission from one group on 12 channels and photoemission from seven groups on silicon. Between channels, a change in the insulator's conduction edge over the channel's valence edge was 0.68 eV off (root mean square), where 0.5 was allowed and predicting no change gives 0.70. A change of insulator was 0.69 eV off for electrons, against 0.64, and 0.87 for holes, against 0.92. Without silica, both were about twice as far off as predicting no change. Against internal photoemission, the conduction edges of insulators other than silica lay 0.5 eV too low on silicon, on average, and 0.5 eV too high on germanium. Barriers for holes were 0.7 eV too high on average, and Al₂O₃'s and HfO₂'s on silicon 0.9 to 2.3 eV too high. Nine of the alloy channels weren't compared, SiGe among them. The channel's gap, which the barrier for electrons subtracts, is unchecked, as are the density, the permittivity and the bonds.", "properties": {}}, "caveats": ["The potential feels no long-range field, and it sets where the ions near the interface end up, and so the interface's dipole. Melting eight pairs again in r²SCAN moved their mean barriers by up to 0.7 eV, and the standard errors leave that out.", "A stack has a gap if r²SCAN gives it over 0.3 eV at its one k-point. The others are averaged in, and the mean is unsound if they are the majority.", "By our own rule, a cell is partly crystallised if its cations' strongest Bragg peak is over half a perfect crystal's. Glassy ones have 0.15 to 0.4 of it, and some lie between.", "The hybrid's gaps of these glasses can miss those of real films by about 2 eV either way. Silica's is 9.9 eV against a measured 8.9 (Afanas'ev and Stesmans, 2000)."], "this_stack": {"electron_barrier_ev": 1.341, "hole_barrier_ev": 1.732, "r2scan_gap_at_one_k_point_ev": 0.444}, "mean_of_all_stacks": {"electron_barrier_ev": 0.76, "hole_barrier_ev": 2.308, "percent_with_a_gap": 100.0}, "partly_crystallised": false, "strongest_bragg_peak_of_the_cations": 0.302, "mean_atom_of_the_channel_faces": {"bonds_to_insulator_anions": 2.0, "bonds_to_insulator_cations": 0.0, "bonds_along_the_face": 0.0, "share_with_under_four_bonds": 0.062}, "largest_force_left_ev_angstrom": 0.126, "quench_ps": 13.8, "structure_from_learned_potential": {"lattice_angstrom": [[11.106, 0.0, 0.0], [0.0, 11.106, 0.0], [0.0, 0.0, 30.396]], "sites_fractional": [["Si", 0.9783, 0.9656, 0.4541], ["Ge", 0.2766, 0.2682, 0.4672], ["Si", 0.0053, 0.5313, 0.4582], ["Ge", 0.2273, 0.7311, 0.455], ["Si", 0.5335, 0.011, 0.4749], ["Ge", 0.7447, 0.2344, 0.4502], ["Si", 0.4949, 0.4567, 0.4646], ["Ge", 0.7566, 0.7772, 0.4488], ["Si", 0.1198, 0.3759, 0.4194], ["Ge", 0.3867, 0.1179, 0.4164], ["Si", 0.116, 0.8663, 0.4071], ["Ge", 0.389, 0.6127, 0.4185], ["Si", 0.6175, 0.3703, 0.4098], ["Ge", 0.8866, 0.1158, 0.4086], ["Si", 0.6047, 0.889, 0.4124], ["Ge", 0.8749, 0.6288, 0.408], ["Si", 0.0079, 0.2528, 0.3677], ["Ge", 0.2483, 0.0038, 0.3674], ["Si", 0.9997, 0.7466, 0.362], ["Ge", 0.2471, 0.4988, 0.3698], ["Si", 0.4967, 0.2444, 0.3655], ["Ge", 0.7426, 0.0005, 0.3654], ["Si", 0.4985, 0.7473, 0.3683], ["Ge", 0.7436, 0.4984, 0.3658], ["Si", 0.1223, 0.125, 0.3197], ["Ge", 0.3778, 0.375, 0.3197], ["Si", 0.1223, 0.625, 0.3197], ["Ge", 0.3778, 0.875, 0.3197], ["Si", 0.6223, 0.125, 0.3197], ["Ge", 0.8778, 0.375, 0.3197], ["Si", 0.6223, 0.625, 0.3197], ["Ge", 0.8778, 0.875, 0.3197], ["Si", 0.0027, 0.0, 0.274], ["Ge", 0.2472, 0.25, 0.274], ["Si", 0.0027, 0.5, 0.274], ["Ge", 0.2472, 0.75, 0.274], ["Si", 0.5027, 0.0, 0.274], ["Ge", 0.7472, 0.25, 0.274], ["Si", 0.5027, 0.5, 0.274], ["Ge", 0.7472, 0.75, 0.274], ["Si", 0.1223, 0.375, 0.2284], ["Ge", 0.3778, 0.125, 0.2284], ["Si", 0.1223, 0.875, 0.2284], ["Ge", 0.3778, 0.625, 0.2284], ["Si", 0.6223, 0.375, 0.2284], ["Ge", 0.8778, 0.125, 0.2284], ["Si", 0.6223, 0.875, 0.2284], ["Ge", 0.8778, 0.625, 0.2284], ["Si", 0.0027, 0.25, 0.1827], ["Ge", 0.2472, 0.0, 0.1827], ["Si", 0.0027, 0.75, 0.1827], ["Ge", 0.2472, 0.5, 0.1827], ["Si", 0.5027, 0.25, 0.1827], ["Ge", 0.7472, 0.0, 0.1827], ["Si", 0.5027, 0.75, 0.1827], ["Ge", 0.7472, 0.5, 0.1827], ["Si", 0.1223, 0.125, 0.137], ["Ge", 0.3778, 0.375, 0.137], ["Si", 0.1223, 0.625, 0.137], ["Ge", 0.3778, 0.875, 0.137], ["Si", 0.6223, 0.125, 0.137], ["Ge", 0.8778, 0.375, 0.137], ["Si", 0.6223, 0.625, 0.137], ["Ge", 0.8778, 0.875, 0.137], ["Si", 0.0028, 0.002, 0.0911], ["Ge", 0.2559, 0.2443, 0.0916], ["Si", 0.0005, 0.504, 0.0902], ["Ge", 0.2491, 0.7533, 0.0901], ["Si", 0.5006, 0.9987, 0.092], ["Ge", 0.7496, 0.2516, 0.0913], ["Si", 0.5024, 0.5012, 0.0905], ["Ge", 0.759, 0.7398, 0.0913], ["Si", 0.1353, 0.3813, 0.0511], ["Ge", 0.3811, 0.1196, 0.0426], ["Si", 0.1243, 0.8818, 0.0447], ["Ge", 0.3978, 0.6443, 0.0435], ["Si", 0.6193, 0.3707, 0.0459], ["Ge", 0.894, 0.1414, 0.0458], ["Si", 0.6326, 0.8735, 0.053], ["Ge", 0.8853, 0.6246, 0.0376], ["Si", 0.0363, 0.2556, 0.0017], ["Ge", 0.2257, 0.0238, 0.9934], ["Si", 0.0364, 0.7437, 0.9954], ["Ge", 0.2451, 0.5284, 0.0083], ["Si", 0.5307, 0.2201, 0.0003], ["Ge", 0.7447, 0.0162, 0.0114], ["Si", 0.5492, 0.7528, 0.9978], ["Ge", 0.7223, 0.5085, 0.9964], ["Zr", 0.6146, 0.9427, 0.6716], ["Zr", 0.0716, 0.2232, 0.6863], ["Nb", 0.9888, 0.0738, 0.7712], ["N", 0.2842, 0.1833, 0.8601], ["N", 0.2965, 0.5165, 0.7087], ["O", 0.6047, 0.9528, 0.5208], ["O", 0.4089, 0.0221, 0.505], ["O", 0.1898, 0.3914, 0.9077], ["O", 0.0583, 0.6287, 0.6008], ["O", 0.4634, 0.2858, 0.9592], ["N", 0.6259, 0.1074, 0.9827], ["N", 0.8074, 0.9814, 0.5686], ["N", 0.0958, 0.4642, 0.82], ["Zr", 0.226, 0.773, 0.916], ["Zr", 0.845, 0.8322, 0.7201], ["Nb", 0.2961, 0.1316, 0.7939], ["Zr", 0.7587, 0.4382, 0.8807], ["O", 0.7788, 0.2103, 0.5975], ["O", 0.076, 0.3705, 0.5676], ["O", 0.6028, 0.0163, 0.8185], ["Zr", 0.9881, 0.654, 0.8466], ["N", 0.3337, 0.9516, 0.7994], ["Zr", 0.1871, 0.5731, 0.7643], ["O", 0.8625, 0.0663, 0.8082], ["Zr", 0.2513, 0.3927, 0.8446], ["O", 0.3427, 0.3108, 0.5921], ["O", 0.5693, 0.3924, 0.599], ["O", 0.2162, 0.1943, 0.5169], ["Zr", 0.5023, 0.3047, 0.7511], ["O", 0.0381, 0.4924, 0.7379], ["N", 0.2449, 0.9664, 0.9368], ["O", 0.2185, 0.1222, 0.6528], ["N", 0.2596, 0.0119, 0.5791], ["O", 0.1245, 0.1506, 0.9829], ["Zr", 0.4571, 0.2569, 0.8952], ["Zr", 0.7479, 0.5607, 0.5356], ["Zr", 0.942, 0.3979, 0.7943], ["O", 0.9319, 0.5182, 0.5046], ["O", 0.6288, 0.1276, 0.474], ["O", 0.5772, 0.4957, 0.5077], ["O", 0.5471, 0.7228, 0.8008], ["Zr", 0.6794, 0.5872, 0.786], ["N", 0.1427, 0.6361, 0.9777], ["O", 0.2123, 0.9467, 0.7075], ["O", 0.6745, 0.2315, 0.7681], ["O", 0.7996, 0.4366, 0.7484], ["Zr", 0.8909, 0.5346, 0.7024], ["O", 0.6253, 0.6358, 0.5799], ["O", 0.94, 0.0901, 0.7006], ["O", 0.0237, 0.0604, 0.8973], ["O", 0.7259, 0.4377, 0.9445], ["Zr", 0.2262, 0.9973, 0.5144], ["Zr", 0.7016, 0.831, 0.5604], ["O", 0.4579, 0.9037, 0.7096], ["N", 0.3907, 0.3698, 0.4911], ["O", 0.1184, 0.6165, 0.4786], ["N", 0.9202, 0.3509, 0.672], ["O", 0.7985, 0.5954, 0.6489], ["O", 0.9914, 0.9064, 0.7532], ["O", 0.0122, 0.821, 0.9503], ["O", 0.9712, 0.7062, 0.6905], ["O", 0.9857, 0.3519, 0.9667], ["Zr", 0.9244, 0.7366, 0.6257], ["O", 0.6245, 0.2812, 0.8704], ["O", 0.4882, 0.0802, 0.8996], ["N", 0.4483, 0.119, 0.7573], ["O", 0.5588, 0.155, 0.5697], ["O", 0.2047, 0.1763, 0.7369], ["O", 0.6989, 0.7237, 0.4996], ["Zr", 0.5111, 0.9178, 0.7768], ["Zr", 0.0684, 0.4905, 0.9328], ["O", 0.8463, 0.5514, 0.8202], ["O", 0.3159, 0.5547, 0.8124], ["O", 0.8002, 0.2589, 0.5041], ["Zr", 0.3765, 0.6844, 0.6848], ["O", 0.9192, 0.5263, 0.8982], ["O", 0.8418, 0.7094, 0.566], ["O", 0.3533, 0.3127, 0.792], ["O", 0.7862, 0.6711, 0.7413], ["N", 0.7043, 0.114, 0.6705], ["N", 0.4314, 0.2847, 0.6867], ["O", 0.5539, 0.4723, 0.7727], ["N", 0.0164, 0.1675, 0.6171], ["O", 0.802, 0.4532, 0.5802], ["O", 0.282, 0.7312, 0.743], ["O", 0.2821, 0.5463, 0.5518], ["O", 0.6354, 0.5524, 0.8551], ["Zr", 0.1855, 0.2131, 0.5888], ["O", 0.0182, 0.8997, 0.6249], ["Zr", 0.7216, 0.124, 0.541], ["O", 0.0913, 0.7137, 0.7942], ["O", 0.6627, 0.362, 0.6788], ["Zr", 0.1081, 0.5423, 0.55], ["Zr", 0.1877, 0.9312, 0.6391], ["O", 0.6279, 0.6371, 0.9831], ["Zr", 0.8681, 0.0444, 0.6295], ["N", 0.7938, 0.8687, 0.6558], ["Nb", 0.3267, 0.409, 0.6628], ["Zr", 0.9181, 0.3302, 0.6049], ["Zr", 0.625, 0.5419, 0.6366], ["Zr", 0.4562, 0.6056, 0.8483], ["O", 0.5223, 0.8413, 0.9569], ["O", 0.5676, 0.8758, 0.6048], ["O", 0.3783, 0.7077, 0.8936], ["O", 0.783, 0.9258, 0.9626], ["Zr", 0.1859, 0.8704, 0.7701], ["O", 0.8677, 0.8805, 0.4704], ["O", 0.4172, 0.4333, 0.8746], ["O", 0.2466, 0.8195, 0.5024], ["N", 0.4712, 0.066, 0.6436], ["O", 0.9639, 0.2481, 0.7547], ["O", 0.8955, 0.7989, 0.8657], ["Zr", 0.6078, 0.989, 0.9297], ["Nb", 0.1825, 0.0361, 0.881], ["Zr", 0.5783, 0.2288, 0.6362], ["O", 0.6827, 0.9069, 0.736], ["O", 0.2917, 0.7863, 0.641], ["Zr", 0.7858, 0.2536, 0.7107], ["O", 0.7511, 0.0328, 0.8886], ["N", 0.124, 0.0565, 0.8072], ["Zr", 0.7108, 0.1501, 0.8316], ["O", 0.8435, 0.3095, 0.8421], ["O", 0.1704, 0.3478, 0.6497], ["O", 0.123, 0.6393, 0.8903], ["O", 0.1712, 0.8686, 0.8638], ["O", 0.4101, 0.5347, 0.6308], ["Zr", 0.4587, 0.0058, 0.5798], ["Zr", 0.3587, 0.0816, 0.6986], ["Zr", 0.4261, 0.4401, 0.5584], ["O", 0.0517, 0.0136, 0.4959], ["O", 0.5537, 0.6626, 0.6804], ["Zr", 0.8986, 0.9302, 0.9087]]}, "structure_after_r2scan": {"lattice_angstrom": [[11.106, 0.0, 0.0], [0.0, 11.106, 0.0], [0.0, 0.0, 30.396]], "sites_fractional": [["Si", 0.9731, 0.9647, 0.4524], ["Ge", 0.271, 0.2692, 0.4656], ["Si", 0.0026, 0.5296, 0.4555], ["Ge", 0.2232, 0.7299, 0.4542], ["Si", 0.5226, 0.0114, 0.4708], ["Ge", 0.7376, 0.2317, 0.4492], ["Si", 0.4907, 0.4554, 0.4629], ["Ge", 0.755, 0.7743, 0.4466], ["Si", 0.1171, 0.374, 0.4186], ["Ge", 0.3835, 0.1216, 0.4162], ["Si", 0.1141, 0.8648, 0.4066], ["Ge", 0.3862, 0.6141, 0.4189], ["Si", 0.6153, 0.3695, 0.4089], ["Ge", 0.8818, 0.1167, 0.4082], ["Si", 0.6037, 0.8843, 0.4119], ["Ge", 0.8735, 0.6284, 0.4064], ["Si", 0.0054, 0.2515, 0.3668], ["Ge", 0.2481, 0.0022, 0.3673], ["Si", 0.9988, 0.7466, 0.3611], ["Ge", 0.246, 0.4982, 0.3695], ["Si", 0.4951, 0.2435, 0.3646], ["Ge", 0.7404, 0.9981, 0.3649], ["Si", 0.4964, 0.7461, 0.3675], ["Ge", 0.7425, 0.4964, 0.3648], ["Si", 0.1223, 0.125, 0.3197], ["Ge", 0.3778, 0.375, 0.3197], ["Si", 0.1223, 0.625, 0.3197], ["Ge", 0.3778, 0.875, 0.3197], ["Si", 0.6223, 0.125, 0.3197], ["Ge", 0.8778, 0.375, 0.3197], ["Si", 0.6223, 0.625, 0.3197], ["Ge", 0.8778, 0.875, 0.3197], ["Si", 0.0027, 0.0, 0.274], ["Ge", 0.2472, 0.25, 0.274], ["Si", 0.0027, 0.5, 0.274], ["Ge", 0.2472, 0.75, 0.274], ["Si", 0.5027, 0.0, 0.274], ["Ge", 0.7472, 0.25, 0.274], ["Si", 0.5027, 0.5, 0.274], ["Ge", 0.7472, 0.75, 0.274], ["Si", 0.1223, 0.375, 0.2284], ["Ge", 0.3778, 0.125, 0.2284], ["Si", 0.1223, 0.875, 0.2284], ["Ge", 0.3778, 0.625, 0.2284], ["Si", 0.6223, 0.375, 0.2284], ["Ge", 0.8778, 0.125, 0.2284], ["Si", 0.6223, 0.875, 0.2284], ["Ge", 0.8778, 0.625, 0.2284], ["Si", 0.0027, 0.25, 0.1827], ["Ge", 0.2472, 0.0, 0.1827], ["Si", 0.0027, 0.75, 0.1827], ["Ge", 0.2472, 0.5, 0.1827], ["Si", 0.5027, 0.25, 0.1827], ["Ge", 0.7472, 0.0, 0.1827], ["Si", 0.5027, 0.75, 0.1827], ["Ge", 0.7472, 0.5, 0.1827], ["Si", 0.1223, 0.125, 0.137], ["Ge", 0.3778, 0.375, 0.137], ["Si", 0.1223, 0.625, 0.137], ["Ge", 0.3778, 0.875, 0.137], ["Si", 0.6223, 0.125, 0.137], ["Ge", 0.8778, 0.375, 0.137], ["Si", 0.6223, 0.625, 0.137], ["Ge", 0.8778, 0.875, 0.137], ["Si", 0.0023, 0.0016, 0.0909], ["Ge", 0.2567, 0.2427, 0.0919], ["Si", 0.9993, 0.5042, 0.0903], ["Ge", 0.2476, 0.7533, 0.0901], ["Si", 0.4989, 0.999, 0.0916], ["Ge", 0.7499, 0.2514, 0.0911], ["Si", 0.5033, 0.5, 0.0906], ["Ge", 0.7577, 0.7402, 0.0913], ["Si", 0.1321, 0.3761, 0.0516], ["Ge", 0.3793, 0.1184, 0.0414], ["Si", 0.1218, 0.879, 0.0441], ["Ge", 0.4028, 0.6458, 0.0432], ["Si", 0.6187, 0.369, 0.0452], ["Ge", 0.8929, 0.1397, 0.0448], ["Si", 0.6324, 0.8748, 0.0527], ["Ge", 0.8828, 0.6235, 0.0368], ["Si", 0.0354, 0.2527, 0.0008], ["Ge", 0.2233, 0.0188, 0.993], ["Si", 0.0331, 0.7405, 0.9951], ["Ge", 0.2334, 0.541, 0.0166], ["Si", 0.5287, 0.2201, 0.9994], ["Ge", 0.742, 0.0169, 0.0102], ["Si", 0.553, 0.7543, 0.997], ["Ge", 0.7214, 0.5057, 0.996], ["Zr", 0.6019, 0.9326, 0.6689], ["Zr", 0.0574, 0.2184, 0.6839], ["Nb", 0.9892, 0.0706, 0.7698], ["N", 0.278, 0.1788, 0.8589], ["N", 0.2869, 0.5115, 0.7058], ["O", 0.5937, 0.9519, 0.5179], ["O", 0.3985, 0.0189, 0.5018], ["O", 0.1872, 0.3912, 0.9075], ["O", 0.047, 0.6232, 0.5985], ["O", 0.4607, 0.2862, 0.9586], ["N", 0.624, 0.1083, 0.9814], ["N", 0.7927, 0.9767, 0.5671], ["N", 0.0871, 0.4605, 0.819], ["Zr", 0.2289, 0.7703, 0.9135], ["Zr", 0.8361, 0.829, 0.7181], ["Nb", 0.2851, 0.1303, 0.7914], ["Zr", 0.7536, 0.4321, 0.8796], ["O", 0.7671, 0.2052, 0.5958], ["O", 0.0633, 0.3666, 0.5655], ["O", 0.592, 0.0093, 0.8165], ["Zr", 0.9856, 0.6469, 0.8449], ["N", 0.3261, 0.9487, 0.7913], ["Zr", 0.1802, 0.565, 0.7616], ["O", 0.8555, 0.063, 0.804], ["Zr", 0.2441, 0.3876, 0.8427], ["O", 0.3289, 0.312, 0.5901], ["O", 0.5581, 0.3887, 0.6014], ["O", 0.2097, 0.1938, 0.5144], ["Zr", 0.4952, 0.3026, 0.7454], ["O", 0.0272, 0.4867, 0.7362], ["N", 0.2414, 0.96, 0.9367], ["O", 0.2039, 0.1168, 0.6508], ["N", 0.2488, 0.013, 0.5767], ["O", 0.1256, 0.1491, 0.9826], ["Zr", 0.4533, 0.254, 0.8947], ["Zr", 0.746, 0.5574, 0.5312], ["Zr", 0.9334, 0.3934, 0.7924], ["O", 0.9263, 0.5148, 0.5016], ["O", 0.6196, 0.1275, 0.472], ["O", 0.5743, 0.4916, 0.5059], ["O", 0.5404, 0.7184, 0.7982], ["Zr", 0.6752, 0.576, 0.7838], ["N", 0.1395, 0.6302, 0.9788], ["O", 0.2018, 0.9375, 0.703], ["O", 0.665, 0.2226, 0.7679], ["O", 0.7868, 0.4335, 0.7478], ["Zr", 0.8792, 0.5288, 0.7009], ["O", 0.6128, 0.6344, 0.5755], ["O", 0.9268, 0.0857, 0.6983], ["O", 0.0189, 0.0547, 0.8976], ["O", 0.7226, 0.4359, 0.944], ["Zr", 0.2168, 0.9975, 0.5123], ["Zr", 0.6884, 0.8267, 0.557], ["O", 0.4474, 0.8973, 0.7075], ["N", 0.3868, 0.3688, 0.4891], ["O", 0.1146, 0.6135, 0.4768], ["N", 0.9002, 0.3442, 0.6704], ["O", 0.7861, 0.5871, 0.6471], ["O", 0.9883, 0.9046, 0.75], ["O", 0.0051, 0.8144, 0.9502], ["O", 0.9595, 0.7003, 0.6882], ["O", 0.9831, 0.3467, 0.9655], ["Zr", 0.9126, 0.7311, 0.6237], ["O", 0.6204, 0.274, 0.87], ["O", 0.4806, 0.0766, 0.9], ["N", 0.4365, 0.1235, 0.754], ["O", 0.5452, 0.1529, 0.5684], ["O", 0.1817, 0.1622, 0.7365], ["O", 0.6915, 0.7207, 0.4966], ["Zr", 0.5073, 0.9034, 0.7747], ["Zr", 0.0628, 0.4872, 0.9315], ["O", 0.8417, 0.5474, 0.8186], ["O", 0.3058, 0.5509, 0.8108], ["O", 0.7911, 0.255, 0.5033], ["Zr", 0.3655, 0.6827, 0.6799], ["O", 0.9156, 0.5195, 0.8963], ["O", 0.8297, 0.7051, 0.5638], ["O", 0.3325, 0.3097, 0.7877], ["O", 0.776, 0.6674, 0.7392], ["N", 0.693, 0.1037, 0.6679], ["N", 0.4082, 0.2758, 0.683], ["O", 0.5401, 0.4678, 0.7742], ["N", 0.0031, 0.1648, 0.6147], ["O", 0.7874, 0.4496, 0.5771], ["O", 0.271, 0.7229, 0.7389], ["O", 0.274, 0.5408, 0.5493], ["O", 0.6321, 0.5462, 0.8531], ["Zr", 0.1735, 0.2107, 0.587], ["O", 0.0057, 0.894, 0.6214], ["Zr", 0.7075, 0.1203, 0.5392], ["O", 0.0849, 0.7072, 0.7923], ["O", 0.6322, 0.3376, 0.6878], ["Zr", 0.0998, 0.5369, 0.548], ["Zr", 0.175, 0.9277, 0.6351], ["O", 0.6288, 0.6364, 0.9832], ["Zr", 0.8559, 0.0394, 0.627], ["N", 0.7834, 0.8606, 0.6539], ["Nb", 0.3137, 0.405, 0.6596], ["Zr", 0.9036, 0.3263, 0.6031], ["Zr", 0.6112, 0.5491, 0.6317], ["Zr", 0.4521, 0.597, 0.8443], ["O", 0.5213, 0.8384, 0.9556], ["O", 0.5553, 0.8693, 0.6019], ["O", 0.3779, 0.7005, 0.8904], ["O", 0.7787, 0.9251, 0.962], ["Zr", 0.1781, 0.8615, 0.7655], ["O", 0.8631, 0.8791, 0.4686], ["O", 0.412, 0.4257, 0.8713], ["O", 0.2391, 0.8192, 0.5013], ["N", 0.4574, 0.058, 0.6415], ["O", 0.9533, 0.2432, 0.7529], ["O", 0.8973, 0.7947, 0.8644], ["Zr", 0.6045, 0.9879, 0.9283], ["Nb", 0.1786, 0.0341, 0.8806], ["Zr", 0.5634, 0.2204, 0.6364], ["O", 0.672, 0.9006, 0.7337], ["O", 0.2816, 0.7847, 0.6363], ["Zr", 0.7733, 0.2384, 0.711], ["O", 0.7459, 0.0236, 0.8862], ["N", 0.1182, 0.0505, 0.8093], ["Zr", 0.7036, 0.1418, 0.8292], ["O", 0.8372, 0.3053, 0.8406], ["O", 0.1554, 0.3439, 0.6476], ["O", 0.1171, 0.6391, 0.891], ["O", 0.1804, 0.8671, 0.8622], ["O", 0.3999, 0.5357, 0.6284], ["Zr", 0.4479, 0.0015, 0.577], ["Zr", 0.3453, 0.0713, 0.6972], ["Zr", 0.4186, 0.4375, 0.5573], ["O", 0.0426, 0.0154, 0.4946], ["O", 0.5439, 0.6719, 0.6755], ["Zr", 0.8947, 0.9245, 0.9078]]}, "definitions": "The barrier for holes is the channel's valence edge less the insulator's, and that for electrons is the insulator's conduction edge less the channel's. By our own rule, the glass's valence edge passes over one filled level for every 20 anions, which in oxides usually puts it 0.2 to 0.7 eV under the highest, and with nitrogen can put it further. Its conduction edge passes over up to as many empty levels that are spread over fewer than ten atoms.", "run_times": ["r²SCAN and HSE06 on the channel's crystal in our DFT code (8 atoms): 40 s on 16 vCPUs (AMD EPYC).", "melt, quench and vibrations of the glass with PET-MAD, 6 runs (106 atoms): 1,723 to 1,831 s each on 4 vCPUs (Intel Xeon).", "r²SCAN relaxation of the glass in our DFT code, 6 runs (106 atoms): 242 to 762 s each on 16 vCPUs (AMD EPYC, Intel Xeon).", "levels of the glass in our DFT code, once with HSE06 and twice with dielectric-dependent PBE0, 6 runs (106 atoms): 214 to 506 s each on 16 vCPUs (AMD EPYC, Intel Xeon).", "melt and quench of the insulator on the channel with PET-MAD, 10 runs (220 atoms): 772 to 1,975 s each on 16 vCPUs (AMD EPYC, Intel Xeon).", "r²SCAN relaxation of the stack in our DFT code, 10 runs (220 atoms): 155 to 666 s each on 16 vCPUs (AMD EPYC, Intel Xeon)."]}